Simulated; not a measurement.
{"formula": "BaCaAg2Zn2", "space_group": "P-3m1", "property": "electric field gradients and quadrupole couplings", "method": {"name": "r²SCAN", "program": "dft", "known_error": "In our tests on 74 crystals, 83 quadrupole couplings of various elements lay typically 10% from the measured ones, and within 25% four times in five, though small ones can be far off."}, "notes": ["The gradients are for atoms at rest. Vzz is the tensor's principal value of largest size. A coupling is the size of eQVzz/h, for the isotope's tabulated quadrupole moment Q (Stone, IAEA, INDC(NDS)-0833, 2021)."], "caution": "Some of these results are doubtful; see the notes after them.", "values": {"sites": {"Ba": {"Vzz_1e21_V_per_m2": -6.88, "asymmetry": 0.0, "isotope": "137Ba", "quadrupole_coupling_size_MHz": 39.2, "highest_NQR_line_MHz": 19.6}, "Ca": {"Vzz_1e21_V_per_m2": 0.86, "asymmetry": 0.0, "isotope": "43Ca", "quadrupole_coupling_size_MHz": 0.851, "highest_NQR_line_MHz": 0.182}, "Ag": {"Vzz_1e21_V_per_m2": 6.11, "asymmetry": 0.0}, "Zn": {"Vzz_1e21_V_per_m2": 4.99, "asymmetry": 0.0, "Vzz_axis": "along c", "isotope": "67Zn", "quadrupole_coupling_size_MHz": 14.7, "highest_NQR_line_MHz": 4.42}}}, "structure": {"cell": {"a": 4.666, "c": 8.108}, "sites": [["Ba", "1a", 0, 0, 0], ["Ca", "1b", 0, 0, 0.5], ["Ag", "2d", "1/3", "2/3", 0.2999], ["Zn", "2d", "1/3", "2/3", 0.6994]], "relaxed_in": "r²SCAN", "starting_structure": "a calculated one from the Alexandria database"}, "ground_state": {"method": "r²SCAN", "program": "dft", "energy_above_hull_meV_per_atom": 32, "magnetic_order": "none"}, "notes_on_the_results": {"notes": ["At Ba, Ca and Ag, a coarser mesh of k-points may change the gradient by up to a quarter, or by 0.04 × 10²¹ V/m² where it is small."]}, "run_times": {"this_property": ["r²SCAN single point with electric field gradients (6 atoms, 3,000 k-points): 13 s on 16 vCPUs (AMD EPYC).", "r²SCAN single point with electric field gradients (6 atoms, 1,536 k-points): 22 s on 4 vCPUs (AMD EPYC).", "Together these used 4.9 vCPU-minutes."]}}